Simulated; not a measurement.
{"material": "amorphous Nb₆₀Ti₁₉Hf₁₃Zr₈ oxide", "nominal_atomic_percent": {"Hf": 3.94, "Nb": 18.18, "O": 69.7, "Ti": 5.76, "Zr": 2.42}, "how_its_cells_were_made": "The learned potential PET-MAD-S 1.6 cooled 6 melts of about 99 atoms (starting temperature 3400 to 3800 K) at 75 to 84 K/ps, with its pressure corrected to DFT's, to 45% of their starting temperature, and then to 300 K in a few ps. VASP, in r²SCAN+rVV10 without spin, then relaxed each glass's atoms and volume at 0 K. Springs kept the hot anions from pairing. So fast a quench leaves more disorder than a real glass has, and the composition may really crystallise or unmix.", "cell": "Number 3 of 6. One cell's values scatter about the glass's.", "atoms_in_the_cell": {"Hf": 4, "Nb": 18, "O": 69, "Ti": 6, "Zr": 2}, "structure": {"method": "A learned potential's quench, last relaxed in r²SCAN+rVV10 by our DFT code.", "cubic_cell_side_angstrom": 10.841, "positions_angstrom": {"Hf": [[5.71, 2.48, 7.69], [2.88, 6.87, 1.19], [8.75, 3.37, 0.43], [0.37, 4.58, 5.92]], "Nb": [[0.54, 8.03, 6.54], [9.63, 9.51, 3.75], [9.9, 6.65, 1.44], [2.77, 1.11, 7.91], [3.59, 4.99, 6.61], [2.27, 3.95, 3.22], [0.63, 5.29, 9.19], [6.9, 0.07, 10.22], [9.01, 10.02, 7.71], [0.62, 1.08, 5.03], [10.14, 0.41, 0.33], [6.31, 7.82, 0.3], [6.88, 7.62, 7.84], [4.04, 8.84, 8.93], [7.05, 4.69, 5.39], [4.52, 1.59, 1.7], [7.74, 1.25, 3.62], [6.45, 5.46, 2.32]], "O": [[8.21, 1.17, 0.39], [7.66, 6.69, 1.18], [3.57, 2.84, 7.81], [3.51, 2.45, 0.21], [1.31, 0.86, 1.1], [8.83, 10.27, 9.58], [10.82, 9.45, 7.88], [5.56, 3.4, 9.4], [8.62, 7.98, 8.12], [9.95, 7.79, 10.82], [9.44, 4.77, 1.83], [2.37, 8.36, 8.37], [0.4, 10.38, 10.06], [6.25, 1.44, 2.52], [1.82, 0.45, 6.43], [2.13, 8.55, 5.71], [2.38, 4.09, 5.24], [7.26, 9.52, 6.83], [1.91, 4.0, 9.73], [5.26, 3.98, 6.23], [6.73, 0.81, 5.23], [6.2, 9.17, 9.43], [4.09, 5.46, 8.35], [6.94, 6.28, 6.47], [0.17, 6.59, 5.52], [1.69, 6.55, 10.24], [10.05, 5.03, 10.38], [9.62, 0.74, 4.4], [3.89, 6.49, 5.55], [2.93, 8.28, 2.95], [0.24, 4.22, 3.85], [5.0, 8.45, 7.36], [7.44, 3.34, 6.94], [2.93, 5.6, 2.87], [5.42, 0.77, 0.15], [7.9, 10.09, 3.44], [1.89, 8.76, 0.64], [7.0, 9.39, 0.88], [4.81, 9.37, 4.82], [3.88, 2.97, 2.83], [10.33, 4.28, 7.83], [3.94, 5.28, 0.33], [0.01, 2.52, 6.06], [7.93, 5.54, 3.65], [3.63, 0.13, 2.29], [10.21, 10.18, 1.86], [5.28, 6.94, 1.83], [0.78, 10.07, 3.95], [5.67, 4.96, 3.96], [9.61, 7.81, 2.98], [0.82, 6.53, 1.77], [1.77, 5.2, 7.34], [9.12, 4.56, 5.48], [6.57, 6.74, 9.47], [0.18, 6.98, 8.21], [6.76, 0.92, 8.57], [1.61, 1.86, 3.8], [10.47, 2.3, 0.05], [1.47, 3.62, 1.55], [9.85, 9.05, 5.67], [1.55, 1.6, 9.11], [4.28, 8.0, 10.66], [3.62, 10.64, 9.1], [7.61, 3.04, 4.35], [8.53, 3.02, 9.27], [9.25, 0.96, 7.32], [6.85, 4.02, 1.24], [9.0, 2.42, 2.47], [4.7, 0.72, 6.92]], "Ti": [[9.11, 2.89, 7.63], [3.54, 8.09, 4.66], [3.95, 4.19, 9.8], [9.25, 4.02, 3.55], [1.61, 2.47, 0.15], [5.75, 10.37, 6.03]], "Zr": [[1.82, 10.04, 2.17], [0.71, 8.42, 9.75]]}}, "density": {"method": "The volume that VASP's r²SCAN+rVV10 gave after the learned potential's quench.", "known_error": "It was 4% from the measured density (root mean square) in 45 oxide glasses and dense films.", "g_per_cm3": 5.16}, "thermal_conductivity": {"method": "Calculated by the harmonic theory of Allen and Feldman, in r²SCAN+rVV10 without spin, by our plane-wave PAW DFT code. That relaxed the cell's atoms again at its volume, to 0.003 eV/Å, and found its force constants by perturbation theory, at 500 eV and Γ. They were interpolated to 4×4×4 wavevectors, with the long-ranged forces of the Born charges. A mode's diffusivity sums its couplings to the others by the heat flux, and we gave that sum's delta function a Gaussian's standard deviation of 1.2 meV, which is four spacings of the lower half of the modes. The modes have Bose–Einstein statistics, and the structure is frozen at every temperature. Anharmonicity, the long free paths of sound waves, any electrons' heat and a film's interfaces are left out.", "known_error": "It usually reads low, and it failed its check on films. For about 55 bulk oxide glasses at room temperature, it gave a median 0.8 of the measured value, and 0.65 to 1.1 for eight in ten. About a quarter of those were measured as diffusivities, which we multiplied by our own heat capacities. For 19 oxide and nitride films the median was 0.8 too, but that range was 0.5 to 1.6, and it predicted the changes between one laboratory's films no better than assuming none. In–Zn and In–Ga–Zn oxides read 0.45 to 0.75, and no oxide of Hf or Zr could be checked. Other temperatures are nearly unchecked, and the cold values can be much lower still, as Si₃N₄'s was at 100 K.", "cautions": ["Some of these results are doubtful; see the notes after them."], "at_300_k_w_per_m_k": 0.887, "along_x_y_and_z_at_300_k_w_per_m_k": [0.836, 0.868, 0.958], "by_temperature_w_per_m_k": {"100 K": 0.427, "150 K": 0.602, "200 K": 0.729, "250 K": 0.82, "300 K": 0.887, "400 K": 0.973, "500 K": 1.02, "600 K": 1.05}, "notes_on_the_results": {"cautions": ["In this cell, some interpolated modes away from Γ are imaginary, and are left out."]}}, "dielectric_response": {"method": "Perturbation theory in r²SCAN+rVV10 by our DFT code, on a shifted 2×2×2 mesh, with the ions' part from the harmonic modes at Γ. One soft mode can dominate that part in a cell.", "known_error": "These weren't themselves checked against measurements. In 356 oxide cells both constants were a median 2% above those of a method in VASP, whose static constant erred by about 25% against measured oxides. That one was 1.6 to 1.8 times too high for five of nine films with much La or Zr, and only 0.4 to 0.6 of the four highest measured constants, those of Nb₂O₅, SrTa₂O₆, LaLuO₃ and a bismuth borate.", "electronic_dielectric_constant": 4.91, "static_dielectric_constant": 35.0, "mean_born_charges_e": {"Hf": 5.63, "Nb": 6.22, "O": -2.56, "Ti": 5.17, "Zr": 5.53}}, "run_times": ["r²SCAN+rVV10 relaxation, perturbation theory with a field and Allen–Feldman sums in our DFT code (99 atoms): 669 s on 16 vCPUs (AMD EPYC)."]}